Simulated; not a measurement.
{"formula": "FeNi", "space_group": "Cm", "property": "plasma frequency and Fermi velocity", "method": {"name": "r²SCAN", "program": "The DFT code and BoltzTraP2 26.3.1", "known_error": "In our tests on 28 metals, its plasma frequencies missed the measured ones by 13% in the median and were mostly too high, most of all in the magnets Fe and FeSn, at 1.7 and 2.6 times the measured."}, "notes": ["BoltzTraP2 interpolated the bands from 845 irreducible k-points. The sums over the Fermi surface are at 300 K, without spin–orbit coupling. The plasma frequency is Drude's, unscreened. All electrons are taken to have one mean free path λ, which isn't calculated. Correlations that make electrons heavier are left out.", "These are the figures of the magnetic order that is given, and can change much with that order.", "The remaining notes are on the crystal's structure and ground state.", "r²SCAN puts the magnetic metals Cr, Fe and Co too low in energy beside many of their compounds, so one that has been made can seem unstable, most of all where that element is among its competing phases.", "r²SCAN can give a metal moments that are too large, or that the real one lacks, and can choose the wrong order."], "caution": "The crystal's structure or ground state is in some doubt; see the notes after the results.", "values": {"plasma_frequency_eV": 6.12, "rms_fermi_velocity_1e5_m_per_s": 4.72, "resistivity_times_mean_free_path_1e-16_ohm_m2": 9.11, "lowest_plasma_frequency_eV": 5.58, "highest_plasma_frequency_eV": 6.9, "resistivity_times_mean_free_path_along_best_axis_1e-16_ohm_m2": 6.15, "resistivity_times_mean_free_path_along_worst_axis_1e-16_ohm_m2": 12.9, "spin_polarisation_of_current_percent": 78}, "structure": {"cell": {"a": 9.415, "b": 2.54, "c": 5.909, "beta": 106.93}, "sites": [["Fe", "2a", 0, 0, 0], ["Fe", "2a", 0.0505, 0, 0.5875], ["Fe", "2a", 0.3688, 0, 0.2666], ["Ni", "2a", 0.3337, 0, 0.6665], ["Ni", "2a", 0.6601, 0, 0.3279], ["Ni", "2a", 0.7146, 0, 0.9265]], "relaxed_in": "r²SCAN", "starting_structure": "a calculated one from the Alexandria database"}, "ground_state": {"method": "r²SCAN", "program": "dft", "energy_above_hull_meV_per_atom": 76, "magnetic_order": "ferromagnetic"}, "notes_on_the_results": {"notes": ["The plasma frequency is 6.90 eV along b, 5.81 at 16° from [101] and 5.58 at 10° from [10−1], with a root mean square of 6.12.", "The resistivity times λ is 6.15 × 10⁻¹⁶ Ω m² along b, 11.2 at 26° from the normal to the ab plane and 12.9 along [10−1], with a harmonic mean of 9.11.", "The mean plasma frequency is 5.78 eV for the majority spin and 2.01 eV for the minority spin, which add in squares. In these sums the two spins have 0.13 and 0.59 states per eV and atom, with root-mean-square velocities of 10.4 and 1.71 × 10⁵ m/s. With one relaxation time, the current's spin polarisation is 78%, in favour of the majority spin.", "The remaining notes are on the crystal's structure and ground state.", "The crystal lies 76 meV per atom above another structure of this formula, a measured one (COD 9010017) in space group P4/mmm."]}, "run_times": {"this_property": ["r²SCAN single point with band energies, 4 runs (6 atoms, 1,536 k-points, spin-polarised): from 18 s (bands at 422 k-points) to 55 s (bands at 423 k-points) on 16 vCPUs, summing to 2.5 min.", "BoltzTraP2, band interpolation and Boltzmann transport, 2 runs (6 atoms, 13 bands): 17 s (845 irreducible k-points) and 20 s (300 irreducible k-points) on 4 vCPUs (AMD EPYC).", "Together these used 42 vCPU-minutes."]}}